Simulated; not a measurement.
{"formula": "NbVCAs", "space_group": "P-3m1", "property": "electric field gradients and quadrupole couplings", "method": {"name": "r²SCAN", "program": "dft", "known_error": "In our tests on 74 crystals, 83 quadrupole couplings of various elements lay typically 10% from the measured ones, and within 25% four times in five, though small ones can be far off."}, "notes": ["The gradients are for atoms at rest. Vzz is the tensor's principal value of largest size. A coupling is the size of eQVzz/h, for the isotope's tabulated quadrupole moment Q (Stone, IAEA, INDC(NDS)-0833, 2021). A site's number counts its element's sites in the structure's order."], "caution": "Some of these results are doubtful; see the notes after them.", "values": {"sites": {"Nb": {"Vzz_1e21_V_per_m2": 1.74, "asymmetry": 0.0, "isotope": "93Nb", "quadrupole_coupling_size_MHz": 13.4, "highest_NQR_line_MHz": 2.24}, "V": {"Vzz_1e21_V_per_m2": 1.43, "asymmetry": 0.0, "isotope": "51V", "quadrupole_coupling_size_MHz": 1.8, "highest_NQR_line_MHz": 0.385}, "C1": {"Vzz_1e21_V_per_m2": 0.31, "asymmetry": 0.0}, "C2": {"Vzz_1e21_V_per_m2": 0.39, "asymmetry": 0.0}, "As": {"Vzz_1e21_V_per_m2": -6.68, "asymmetry": 0.0, "Vzz_axis": "along c", "isotope": "75As", "quadrupole_coupling_size_MHz": 50.3, "highest_NQR_line_MHz": 25.1}}}, "structure": {"cell": {"a": 3.234, "c": 11.564}, "sites": [["Nb", "2d", "1/3", "2/3", 0.1008], ["V", "2d", "1/3", "2/3", 0.4147], ["C", "1a", 0, 0, 0], ["C", "1b", 0, 0, 0.5], ["As", "2d", "1/3", "2/3", 0.7346]], "relaxed_in": "r²SCAN", "starting_structure": "a calculated one from the Open Quantum Materials Database"}, "ground_state": {"method": "r²SCAN", "program": "dft", "energy_above_hull_meV_per_atom": 52, "magnetic_order": "none"}, "notes_on_the_results": {"notes": ["By Löwdin's projections, As's p orbital along the axis of Vzz holds 1.30 electrons, and the two across it 1.19 each on average. These counts move charge from anions to cations, so they compare only between sites with like neighbours, and to about 0.03 electron. In our tests an imbalance of under 0.2 electron followed the gradient poorly.", "At Nb, V, C1 and C2, a coarser mesh of k-points may change the gradient by up to a quarter, or by 0.04 × 10²¹ V/m² where it is small."]}, "run_times": {"this_property": ["r²SCAN single point with electric field gradients, 2 runs (8 atoms): 7 s (4,375 k-points) and 13 s (2,178 k-points) on 16 vCPUs (AMD EPYC).", "r²SCAN single point (8 atoms, 972 k-points): 27 s on 4 vCPUs (Intel Xeon).", "Together these used 7.1 vCPU-minutes."]}}